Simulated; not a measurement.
{"molecule": "InMe(SMe)", "what": "The cross section and rate for the ionisation of (methanethiolato)(methyl)indium by electrons, with its polarisability, in the gas", "formula": "C2H6InS", "ligands": {"Me": "methyl", "SMe": "methanethiolato"}, "about": "Each species is calculated as one molecule in vacuum, in its lowest form found. Molecules are chosen to fill series, and some have never been made.", "series": ["The ions of MMe(SMe), in the gas", "The ions of InMeX, in the gas"], "method": {"structure": "The lowest form found of the neutral, a doublet, from starts that the learned potential OrbMol-v2 proposed. It was relaxed in ωB97X-D3(BJ), in PySCF.", "cross_section": "The binary-encounter-Bethe (BEB) model of Kim and Rudd (Phys. Rev. A 50, 3954), a formula with no fitted constant, on the binding and kinetic energies of Hartree–Fock orbitals from PySCF 2.15.1. Those are in def2-TZVP. The level with the largest share (98%) of the orbital that ωB97X-D3(BJ)'s ion lacks is moved to ωB97M-V's vertical ionisation energy, as is any that lies above that, and the others keep Hartree–Fock's energies, which are often too deep. The rates depend strongly on those levels, so they're rougher than the peak. It's the total over all the ions that a collision gives, but leaves out excitation followed by autoionisation. Orbitals of like energies are listed together. Atoms beyond Ne have that basis uncontracted, and SBKJC core potentials, after Huo and Kim (Chem. Phys. Lett. 319, 576). Ionisation from those cores is left out.", "on_G₀W₀'s_levels": "The same sum, on ωB97X-D3(BJ)'s orbitals in that basis, with their binding energies from PySCF's G₀W₀ (density-fitted, by analytic continuation), and with no level moved. Each estimates a band of the photoelectron spectrum, without spin–orbit coupling, though beyond about 20 eV a real band often breaks up into satellites. Levels that DFT puts deeper than 40 eV only keep DFT's energies, and are marked so. A level's make-up is Löwdin's, in the free atoms' orbitals. Each spin has levels of its own, which only roughly stand for the ion's multiplets.", "dipole_and_polarisability": "ωB97M-V without its VV10 term, in PySCF, with all electrons in x2c-TZVPPall and diffuse functions. The polarisability is the electronic part alone, from the dipole in small static fields."}, "checks_against_measurements": ["On 13 measured peak cross sections of main-group molecules (etchants, CO2 and halides of Si, Ga, Ge and Sn), BEB on Hartree–Fock's levels is off by a mean of 1.54 Å² (20.6%), and it misses the limits that were set beforehand (20% in values, 50% in their differences, and 85% of those with the right sign). Its mean signed error is -9.8%, and its largest is 3.71 Å². Its differences between related molecules are 38% off, and 10 of the 11 that are clearly not zero have the right sign. On those 13, BEB on G₀W₀'s levels is off by 22.7%, and misses the limits too. On 7 more (alcohols, oxides of nitrogen and C2H2), which are too few to judge, the two are off by 12.5% and 20.6%, or 16.1% and 19.5% with a rough value for SiMe4.", "The rates, and the cross sections away from the peak, aren't checked.", "On 240 measured photoelectron bands up to 20 eV, of 50 small closed-shell molecules with no metal (matched in order), G₀W₀ is off by a mean of 0.24 eV (1.6%) and at most 1.0 eV, which passes the limit of 3% that was set beforehand. On 58 measured first bands of closed shells, many with heavy atoms, G₀W₀ is off by a mean of 0.15 eV (1.3%) and at most 0.5 eV, which passes the limit of 3% that was set beforehand. Radicals' aren't checked.", "On 16 measured polarisabilities (of hydrides, halides, three metallocenes and OsO4), ωB97M-V is off by a mean of 0.31 Å³ (3.6%), which passes the limit of 6% that was set beforehand, as do its trends. It had no case like this one, so this counts as unchecked."], "vertical_ionisation_energy_eV": {"ωB97M-V": 7.25, "PBE0-D3(BJ)": 7.21, "r²SCAN-D4": 7.25, "B2GP-PLYP-D3(BJ)": 7.18, "CCSD(T)": 7.19}, "Hartree–Fock_orbitals_[binding_eV,kinetic_eV,electrons]": [[7.7, 19.8, 1, "moved to the ionisation energy"], [9.2, 19.5, 2], [9.4, 25.1, 1], [10.4, 26.2, 1], [11.6, 23.3, 1], [12.4, 24.6, 1], [13.4, 24.4, 1], [13.9, 23.7, 1], [15.0, 25.9, 4], [15.8, 24.8, 4], [22.3, 24.7, 2], [24.8, 40.0, 2], [27.2, 56.7, 2], [27.9, 119.2, 8], [28.3, 92.5, 2], [97.3, 89.6, 6], [144.6, 59.7, 2], [305.6, 436.0, 4]], "BEB_cross_section_Å²": {"8 eV": 0.144, "10 eV": 0.743, "12 eV": 1.81, "15 eV": 3.52, "20 eV": 6.7, "30 eV": 10.7, "50 eV": 13.8, "70 eV": 14.2, "100 eV": 13.5, "200 eV": 10.6, "500 eV": 6.22, "1000 eV": 3.79}, "its_peak": {"eV": 67, "Å²": 14.2}, "BEB_rate_coefficient_for_Maxwellian_electrons_m³_per_s": {"kT = 2 eV": {"value": 9.6e-16, "with_the_methods'_highest_and_lowest_ionisation_energies": [9.6e-16, 9.9e-16]}, "kT = 3 eV": {"value": 5.5e-15, "with_the_methods'_highest_and_lowest_ionisation_energies": [5.5e-15, 5.6e-15]}, "kT = 5 eV": {"value": 2.7e-14, "with_the_methods'_highest_and_lowest_ionisation_energies": [2.7e-14, 2.7e-14]}, "kT = 10 eV": {"value": 1.2e-13, "with_the_methods'_highest_and_lowest_ionisation_energies": [1.2e-13, 1.2e-13]}}, "on_G₀W₀'s_levels": {"G₀W₀_levels_[binding_eV,kinetic_eV,electrons,make-up]": [[7.4, 22.0, 1, "32% In 5p, 27% In 5s"], [8.8, 20.1, 2, "86% S 3p"], [9.1, 26.0, 1, "50% S 3p, 29% C 2p"], [9.7, 27.3, 1, "47% S 3p, 33% C 2p"], [11.3, 24.7, 1, "33% S 3p, 33% C 2p"], [11.8, 25.3, 1, "37% S 3p, 32% C 2p"], [12.8, 24.9, 1, "38% C 2p, 27% S 3p"], [13.1, 24.7, 1, "40% C 2p, 29% In 5s"], [14.1, 26.5, 4, "58% C 2p, 37% H 1s"], [14.8, 24.8, 4, "55% C 2p, 30% H 1s"], [19.5, 27.5, 2, "40% S 3s"], [21.8, 44.8, 2, "44% C 2s, 36% H 1s"], [23.8, 98.9, 2, "75% In 4d"], [24.2, 50.9, 2, "31% In 4d, 26% S 3s"], [24.3, 115.7, 8, "94% In 4d"], [85.0, 89.9, 6, "100% In 4p", "DFT's"], [128.1, 60.5, 2, "99% In 4s", "DFT's"], [279.6, 435.5, 4, "99% C 1s", "DFT's"]], "BEB_cross_section_Å²": {"8 eV": 0.107, "10 eV": 0.842, "12 eV": 2.0, "15 eV": 4.0, "20 eV": 7.5, "30 eV": 12.0, "50 eV": 15.3, "70 eV": 15.7, "100 eV": 14.9, "200 eV": 11.6, "500 eV": 6.81, "1000 eV": 4.14}, "its_peak": {"eV": 66, "Å²": 15.7}, "BEB_rate_coefficient_for_Maxwellian_electrons_m³_per_s": {"kT = 2 eV": 1e-15, "kT = 3 eV": 6.1e-15, "kT = 5 eV": 3e-14, "kT = 10 eV": 1.3e-13}, "agreement": "Its first level, at 7.38 eV, is 2% above ωB97M-V's vertical ionisation energy. Its peak is 10% above that on Hartree–Fock's levels, and its rate at kT = 3 eV is 11% above theirs."}, "in_ωB97M-V": {"dipole_moment_D": 1.73, "mean_polarisability_Å³": 14.7}, "atoms_in_ωB97X-D3(BJ)_Å": "In 0.000 0.000 0.000; C 1.535 1.523 -0.273; H 2.316 1.111 -0.916; H 1.961 1.759 0.704; H 1.122 2.425 -0.722; C -0.731 -3.109 0.926; S 0.790 -2.119 0.794; H -1.431 -2.666 1.634; H -0.444 -4.095 1.290; H -1.215 -3.222 -0.043", "run_times": ["ωB97X-D3(BJ) relaxations of a neutral species, with its vibrations, and its single points in four functionals and with spin–orbit coupling, and its ions at that structure, its Hartree–Fock orbitals and its dipole in small fields, in PySCF (10 atoms): 920 s on 4 vCPUs (AMD EPYC).", "ωB97X-D3(BJ) single points of a neutral and its cation, with the neutral's Hartree–Fock orbitals and G0W0 levels, in PySCF (10 atoms): 56 s on 4 vCPUs (AMD EPYC)."]}